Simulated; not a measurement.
{"formula": "Lu2(CN2)3", "space_group": "R-3c", "property": "phonon spectrum", "method": {"name": "harmonic phonons by finite displacements in r²SCAN", "program": "The DFT code for the forces and phonopy 4.13 for the interpolation, with our own scripts for the force constants and sums", "known_error": "In our tests of r²SCAN on insulators without moments, the highest optical frequency at Γ, without any longitudinal shift, was typically 1.3% from the measured one (91 crystals) and the entropy at 298 K 1.2% (62), with nine in ten within about 6 and 4%, but one soft polar mode was 30% too low."}, "notes": ["The force constants are from frozen waves at 4 distinct wavevectors, on a superlattice that is at least 12 Å across.", "The LO–TO splitting is from Born charges and ε∞ found by perturbation theory with r²SCAN.", "The sums over the modes are given whether or not the crystal survives to each temperature, and leave out anharmonicity and thermal expansion.", "An instability between the calculated wavevectors could be missed, as could a weak one to a uniform strain.", "The Debye temperature is that of a Debye spectrum with the same mean frequency, and can lie far from the usual one, which rests on the sound waves.", "The dispersion's lines are in the reciprocal axes of the conventional cell, and run from Γ up to the wave that doubles the primitive cell. A point with * is interpolated, which is least sure for the lowest branches, and can make a real mode imaginary. At ζ = 0 the longitudinal modes have their shift for that direction.", "Wavevectors q are in the reciprocal axes of the conventional cell.", "The remaining notes are on the crystal's structure and ground state.", "The gap in r²SCAN is typically 20 to 30% too narrow, by our tests."], "values": {"has_imaginary_modes": false, "highest_frequency_cm-1": 2273, "optical_frequencies_at_gamma_cm-1": [52, 52, 86, 91, 115, 125, 125, 128, 137, 137, 161, 164, 164, 177, 180, 180, 186, 186, 187, 219, 219, 258, 258, 265, 317, 317, 322, 322, 333, 342, 342, 345, 345, 358, 362, 362, 393, 416, 459, 641, 641, 641, 641, 642, 649, 679, 679, 680, 680, 694, 706, 1357, 1357, 1362, 1367, 1367, 1374, 2069, 2069, 2073, 2073, 2089, 2273], "frequencies_at_zone_boundary_cm-1": {"q = (0, 0, 3/2)": [35, 35, 35, 35, 88, 88, 115, 115, 138, 138, 145, 145, 145, 145, 152, 152, 152, 152, 170, 170, 210, 210, 210, 210, 297, 297, 297, 297, 326, 326, 326, 326, 342, 342, 354, 354, 354, 354, 388, 388, 442, 442, 641, 641, 641, 641, 645, 645, 679, 679, 679, 679, 700, 700, 1362, 1362, 1362, 1362, 1368, 1368, 2071, 2071, 2071, 2071, 2271, 2271], "q = (0, 1/2, 1)": [42, 42, 72, 86, 87, 95, 96, 116, 118, 122, 133, 140, 140, 143, 152, 154, 160, 160, 177, 179, 190, 220, 225, 231, 263, 300, 306, 307, 309, 315, 326, 331, 333, 337, 347, 351, 352, 371, 399, 403, 413, 434, 635, 637, 646, 646, 647, 649, 679, 681, 683, 684, 699, 701, 1358, 1363, 1363, 1364, 1365, 1370, 2075, 2079, 2102, 2116, 2125, 2171], "q = (1/2, 0, 1/2)": [42, 42, 68, 68, 92, 92, 119, 119, 126, 126, 130, 130, 140, 140, 149, 149, 168, 168, 173, 173, 199, 199, 229, 229, 270, 270, 307, 307, 316, 316, 325, 325, 340, 340, 349, 349, 369, 369, 397, 397, 425, 425, 636, 636, 646, 646, 648, 648, 681, 681, 683, 683, 702, 702, 1358, 1358, 1364, 1364, 1370, 1370, 2078, 2078, 2090, 2090, 2160, 2160]}, "dispersion_cm-1": {"(ζ, 0, 0)": {"ζ = 0": [0, 0, 0, 52, 52, 86, 91, 115, 125, 125, 128, 137, 137, 161, 164, 164, 177, 180, 180, 186, 187, 195, 219, 222, 258, 265, 283, 317, 322, 322, 326, 333, 342, 345, 345, 358, 362, 362, 389, 393, 416, 459, 641, 641, 641, 642, 649, 651, 679, 680, 680, 694, 694, 706, 1357, 1357, 1362, 1367, 1367, 1374, 2069, 2069, 2073, 2089, 2098, 2273], "ζ = 3/4*": [31, 48, 56, 62, 88, 88, 101, 119, 120, 130, 136, 137, 146, 148, 151, 158, 161, 163, 170, 172, 204, 206, 221, 224, 279, 279, 306, 307, 319, 323, 329, 331, 340, 341, 342, 349, 356, 365, 390, 390, 428, 443, 638, 639, 644, 645, 646, 647, 680, 681, 681, 683, 698, 703, 1359, 1360, 1364, 1364, 1366, 1368, 2071, 2074, 2078, 2091, 2184, 2227], "ζ = 3/2": [42, 42, 72, 86, 87, 95, 96, 116, 118, 122, 133, 140, 140, 143, 152, 154, 160, 160, 177, 179, 190, 220, 225, 231, 263, 300, 306, 307, 309, 315, 326, 331, 333, 337, 347, 351, 352, 371, 399, 403, 413, 434, 635, 637, 646, 646, 647, 649, 679, 681, 683, 684, 699, 701, 1358, 1363, 1363, 1364, 1365, 1370, 2075, 2079, 2102, 2116, 2125, 2171]}, "(ζ, ζ, 0)": {"ζ = 0": [0, 0, 0, 52, 52, 86, 91, 115, 125, 125, 128, 137, 137, 161, 164, 164, 177, 180, 180, 186, 187, 195, 219, 222, 258, 265, 283, 317, 322, 322, 326, 333, 342, 345, 345, 358, 362, 362, 389, 393, 416, 459, 641, 641, 641, 642, 649, 651, 679, 680, 680, 694, 694, 706, 1357, 1357, 1362, 1367, 1367, 1374, 2069, 2069, 2073, 2089, 2098, 2273], "ζ = 1/3*": [58, 59, 73, 79, 94, 95, 96, 101, 124, 127, 128, 132, 140, 142, 147, 159, 159, 173, 174, 181, 194, 198, 231, 233, 267, 288, 291, 307, 309, 323, 330, 334, 336, 339, 344, 348, 365, 369, 405, 409, 415, 418, 635, 635, 647, 647, 648, 648, 682, 682, 682, 683, 701, 701, 1358, 1361, 1361, 1366, 1368, 1370, 2075, 2079, 2105, 2110, 2142, 2144], "ζ = 1/2": [42, 42, 72, 86, 87, 95, 96, 116, 118, 122, 133, 140, 140, 143, 152, 154, 160, 160, 177, 179, 190, 220, 225, 231, 263, 300, 306, 307, 309, 315, 326, 331, 333, 337, 347, 351, 352, 371, 399, 403, 413, 434, 635, 637, 646, 646, 647, 649, 679, 681, 683, 684, 699, 701, 1358, 1363, 1363, 1364, 1365, 1370, 2075, 2079, 2102, 2116, 2125, 2171]}, "(0, 0, ζ)": {"ζ = 0": [0, 0, 0, 52, 52, 86, 91, 117, 125, 125, 128, 137, 137, 161, 164, 164, 177, 180, 180, 186, 186, 187, 219, 219, 258, 258, 317, 317, 322, 322, 333, 342, 342, 345, 345, 358, 362, 362, 385, 393, 416, 460, 641, 641, 641, 641, 642, 649, 679, 679, 680, 680, 694, 706, 1357, 1357, 1362, 1367, 1367, 1374, 2069, 2069, 2073, 2073, 2268, 2273], "ζ = 3/4*": [20, 20, 47, 47, 68, 86, 90, 120, 125, 131, 131, 141, 141, 161, 161, 162, 164, 164, 174, 175, 199, 199, 216, 216, 271, 271, 314, 314, 320, 320, 335, 337, 337, 348, 348, 352, 360, 360, 386, 390, 426, 455, 641, 641, 641, 641, 642, 647, 679, 679, 680, 680, 696, 704, 1358, 1358, 1364, 1366, 1366, 1372, 2069, 2069, 2073, 2073, 2269, 2272], "ζ = 3/2": [35, 35, 35, 35, 88, 88, 115, 115, 138, 138, 145, 145, 145, 145, 152, 152, 152, 152, 170, 170, 210, 210, 210, 210, 297, 297, 297, 297, 326, 326, 326, 326, 342, 342, 354, 354, 354, 354, 388, 388, 442, 442, 641, 641, 641, 641, 645, 645, 679, 679, 679, 679, 700, 700, 1362, 1362, 1362, 1362, 1368, 1368, 2071, 2071, 2071, 2071, 2271, 2271]}}, "density_of_states": {"bin_width_cm-1": 200, "percent_of_modes": [32, 28, 4, 18, 0, 0, 9, 0, 0, 0, 8, 1]}, "mean_frequency_cm-1": 581, "mean_frequency_by_element_cm-1": {"Lu": 125, "C": 870, "N": 588}, "debye_temperature_of_the_mean_frequency_K": 1114, "widest_gap_cm-1": 695, "branch_groups": [{"branches": 24, "range_cm-1": [0, 233], "kinetic_energy_percent": {"Lu": 46, "N": 43, "C": 10}}, {"branches": 14, "range_cm-1": [258, 373], "kinetic_energy_percent": {"N": 74, "C": 21}}, {"branches": 4, "range_cm-1": [385, 460], "kinetic_energy_percent": {"N": 73, "C": 24}}, {"branches": 6, "range_cm-1": [635, 651], "kinetic_energy_percent": {"C": 64, "N": 36}}, {"branches": 6, "range_cm-1": [679, 706], "kinetic_energy_percent": {"C": 59, "N": 41}}, {"branches": 6, "range_cm-1": [1357, 1374], "kinetic_energy_percent": {"N": 100}}, {"branches": 6, "range_cm-1": [2069, 2273], "kinetic_energy_percent": {"C": 71, "N": 29}}], "zero_point_energy_meV_per_atom": 108.0, "vibrational_free_energy_meV_per_atom": {"50 K": 108, "100 K": 106, "200 K": 96, "298 K": 80, "600 K": -1, "1000 K": -158}, "vibrational_entropy_J_per_K_mol_atoms": {"50 K": 1.8, "100 K": 5.7, "200 K": 13.0, "298 K": 18.9, "600 K": 31.9, "1000 K": 42.9}, "isochoric_heat_capacity_J_per_K_mol_atoms": {"50 K": 3.4, "100 K": 7.9, "200 K": 13.4, "298 K": 16.3, "600 K": 20.5, "1000 K": 22.7}, "isochoric_specific_heat_at_298_K_J_per_g_K": 0.382, "mean_on_site_force_constant_N_per_m": {"Lu": 223, "C": 901, "N": 523}, "rms_displacement_along_one_axis_at_298_K_Å": {"Lu": 0.086, "C": 0.099, "N": 0.115}, "rms_displacement_along_one_axis_at_0_K_Å": {"Lu": 0.033, "C": 0.059, "N": 0.065}, "rms_displacement_by_axis_at_298_K_Å": {"Lu": {"c": 0.072, "perpendicular to c": 0.092}, "C": {"c": 0.08, "perpendicular to c": 0.108}, "N": {"c": 0.085, "perpendicular to c": 0.127}}}, "measured": ["Measured: highest zone-centre phonon 2080 cm⁻¹ (infrared)."], "structure": {"cell": {"a": 6.269, "c": 29.46}, "sites": [["Lu", "12c", 0, 0, 0.1641], ["C", "18e", 0.2965, 0, 0.25], ["N", "36f", 0.0042, 0.4099, 0.9559]], "relaxed_in": "r²SCAN", "starting_structure": "a measured one from the Crystallography Open Database"}, "ground_state": {"method": "r²SCAN", "program": "dft", "energy_above_hull_meV_per_atom": 0, "magnetic_order": "none"}, "notes_on_the_results": {"notes": ["The optical frequencies at Γ are without the shift of the longitudinal modes, which takes none above the highest.", "The zone's boundary is listed only where a wave doubles the cell. The softest mode there has 78% of its kinetic energy on Lu and 18% on N, and moves the atoms mostly perpendicular to c."]}, "run_times": {"this_property": ["r²SCAN single point, 46 runs: from 10 s (22 atoms, 32 k-points) to 1.9 min (44 atoms, 16 k-points) on 4 vCPUs, summing to 34 min.", "r²SCAN single point, 7 runs (44 atoms, 16 k-points): 10 to 22 s each on 16 vCPUs, summing to 98 s.", "r²SCAN DFPT permittivity and Born charges with their ground state (22 atoms, 32 k-points, further k-points of its own for the field's response): 45 s on 4 vCPUs (Intel Xeon 6975P-C).", "phonopy, phonon spectrum and thermal properties from given force constants (22 atoms): 14 s on 4 vCPUs (Intel Xeon).", "phonopy, phonon density of states from given force constants (22 atoms): 4 s on 4 vCPUs (AMD EPYC).", "phonopy, phonon dispersion from given force constants (22 atoms): 2 s on 4 vCPUs (Intel Xeon).", "Together these used 2.8 vCPU-hours."]}}